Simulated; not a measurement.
{"formula": "C32H26N2O2S4", "space_group": "P-1", "property": "electric field gradients and quadrupole couplings", "method": {"name": "r²SCAN+rVV10", "program": "dft", "known_error": "In our tests on 74 crystals, 83 quadrupole couplings of various elements lay typically 10% from the measured ones, and within 25% four times in five, though small ones can be far off."}, "notes": ["The gradients are for atoms at rest. Vzz is the tensor's principal value of largest size. A coupling is the size of eQVzz/h, for the isotope's tabulated quadrupole moment Q (Stone, IAEA, INDC(NDS)-0833, 2021). A site's number counts its element's sites in the structure's order.", "Our tests had no ²H, and no ¹⁴N in a molecule. Where water or a CH₃, NH₃ or NH₄ group turns, a measured coupling is an average, and can be far smaller."], "caution": "Some of these results are doubtful; see the notes after them.", "values": {"sites": {"C1": {"Vzz_1e21_V_per_m2": -1.74, "asymmetry": 0.1}, "C2": {"Vzz_1e21_V_per_m2": 2.51, "asymmetry": 0.02}, "C3": {"Vzz_1e21_V_per_m2": 2.88, "asymmetry": 0.15}, "C4": {"Vzz_1e21_V_per_m2": -2.05, "asymmetry": 1.0}, "C5": {"Vzz_1e21_V_per_m2": 2.77, "asymmetry": 0.35}, "C6": {"Vzz_1e21_V_per_m2": 2.7, "asymmetry": 0.77}, "C7": {"Vzz_1e21_V_per_m2": 2.58, "asymmetry": 0.34}, "C8": {"Vzz_1e21_V_per_m2": 2.63, "asymmetry": 0.31}, "C9": {"Vzz_1e21_V_per_m2": 2.8, "asymmetry": 0.29}, "C10": {"Vzz_1e21_V_per_m2": 3.89, "asymmetry": 0.2}, "C11": {"Vzz_1e21_V_per_m2": 3.02, "asymmetry": 0.21}, "C12": {"Vzz_1e21_V_per_m2": 2.96, "asymmetry": 0.07}, "C13": {"Vzz_1e21_V_per_m2": 0.85, "asymmetry": 0.88}, "C14": {"Vzz_1e21_V_per_m2": 2.89, "asymmetry": 0.04}, "C15": {"Vzz_1e21_V_per_m2": 3.12, "asymmetry": 0.14}, "C16": {"Vzz_1e21_V_per_m2": 0.54, "asymmetry": 0.22}, "H1": {"Vzz_1e21_V_per_m2": 2.68, "asymmetry": 0.08, "isotope": "2H", "quadrupole_coupling_size_MHz": 0.185, "highest_NQR_line_MHz": 0.143}, "H2": {"Vzz_1e21_V_per_m2": 2.86, "asymmetry": 0.08, "isotope": "2H", "quadrupole_coupling_size_MHz": 0.198, "highest_NQR_line_MHz": 0.152}, "H3": {"Vzz_1e21_V_per_m2": 2.88, "asymmetry": 0.07, "isotope": "2H", "quadrupole_coupling_size_MHz": 0.199, "highest_NQR_line_MHz": 0.153}, "H4": {"Vzz_1e21_V_per_m2": 2.71, "asymmetry": 0.03, "isotope": "2H", "quadrupole_coupling_size_MHz": 0.187, "highest_NQR_line_MHz": 0.142}, "H5": {"Vzz_1e21_V_per_m2": 2.69, "asymmetry": 0.08, "isotope": "2H", "quadrupole_coupling_size_MHz": 0.186, "highest_NQR_line_MHz": 0.143}, "H6": {"Vzz_1e21_V_per_m2": 2.83, "asymmetry": 0.03, "isotope": "2H", "quadrupole_coupling_size_MHz": 0.196, "highest_NQR_line_MHz": 0.148}, "H7": {"Vzz_1e21_V_per_m2": 2.92, "asymmetry": 0.07, "isotope": "2H", "quadrupole_coupling_size_MHz": 0.202, "highest_NQR_line_MHz": 0.155}, "H8": {"Vzz_1e21_V_per_m2": 2.71, "asymmetry": 0.03, "isotope": "2H", "quadrupole_coupling_size_MHz": 0.187, "highest_NQR_line_MHz": 0.142}, "H9": {"Vzz_1e21_V_per_m2": 2.82, "asymmetry": 0.08, "isotope": "2H", "quadrupole_coupling_size_MHz": 0.195, "highest_NQR_line_MHz": 0.15}, "H10": {"Vzz_1e21_V_per_m2": 2.85, "asymmetry": 0.08, "isotope": "2H", "quadrupole_coupling_size_MHz": 0.197, "highest_NQR_line_MHz": 0.152}, "H11": {"Vzz_1e21_V_per_m2": 2.83, "asymmetry": 0.07, "isotope": "2H", "quadrupole_coupling_size_MHz": 0.195, "highest_NQR_line_MHz": 0.15}, "H12": {"Vzz_1e21_V_per_m2": 2.81, "asymmetry": 0.02, "isotope": "2H", "quadrupole_coupling_size_MHz": 0.194, "highest_NQR_line_MHz": 0.147}, "H13": {"Vzz_1e21_V_per_m2": 2.85, "asymmetry": 0.02, "isotope": "2H", "quadrupole_coupling_size_MHz": 0.197, "highest_NQR_line_MHz": 0.149}, "O": {"Vzz_1e21_V_per_m2": -14.3, "asymmetry": 0.11, "isotope": "17O", "quadrupole_coupling_size_MHz": 8.85, "highest_NQR_line_MHz": 2.65}, "N": {"Vzz_1e21_V_per_m2": -6.09, "asymmetry": 0.14, "Vzz_axis": "at 89° to its shortest bond (to C)", "isotope": "14N", "quadrupole_coupling_size_MHz": 3.01, "highest_NQR_line_MHz": 2.36}, "S1": {"Vzz_1e21_V_per_m2": -20.6, "asymmetry": 0.62, "isotope": "33S", "quadrupole_coupling_size_MHz": 34.6, "highest_NQR_line_MHz": 18.4}, "S2": {"Vzz_1e21_V_per_m2": 18.7, "asymmetry": 0.91, "isotope": "33S", "quadrupole_coupling_size_MHz": 31.4, "highest_NQR_line_MHz": 17.7}}}, "structure": {"cell": {"a": 7.295, "b": 7.836, "c": 11.715, "alpha": 88.25, "beta": 82.59, "gamma": 83.8}, "sites": [["C", "2i", 0.0107, 0.0299, 0.0522], ["C", "2i", 0.0116, 0.4264, 0.8891], ["C", "2i", 0.0233, 0.3529, 0.7779], ["C", "2i", 0.0931, 0.1045, 0.2433], ["C", "2i", 0.1302, 0.621, 0.285], ["C", "2i", 0.138, 0.8633, 0.8789], ["C", "2i", 0.1564, 0.4752, 0.0651], ["C", "2i", 0.1678, 0.399, 0.9516], ["C", "2i", 0.1877, 0.2539, 0.7324], ["C", "2i", 0.2061, 0.7239, 0.6889], ["C", "2i", 0.2905, 0.5266, 0.239], ["C", "2i", 0.304, 0.4544, 0.1301], ["C", "2i", 0.3185, 0.84, 0.6078], ["C", "2i", 0.3263, 0.299, 0.9032], ["C", "2i", 0.3363, 0.2271, 0.7945], ["C", "2i", 0.4456, 0.7404, 0.5143], ["H", "2i", 0.1208, 0.6514, 0.6425], ["H", "2i", 0.1182, 0.6791, 0.3689], ["H", "2i", 0.1936, 0.2003, 0.6477], ["H", "2i", 0.221, 0.9325, 0.5685], ["H", "2i", 0.295, 0.6345, 0.7365], ["H", "2i", 0.3675, 0.6639, 0.4652], ["H", "2i", 0.4093, 0.5081, 0.2864], ["H", "2i", 0.4005, 0.9112, 0.6578], ["H", "2i", 0.4334, 0.3807, 0.0978], ["H", "2i", 0.446, 0.2749, 0.9494], ["H", "2i", 0.4629, 0.1506, 0.7595], ["H", "2i", 0.4474, 0.346, 0.4502], ["H", "2i", 0.5152, 0.8286, 0.454], ["O", "2i", 0.2901, 0.8154, 0.9078], ["N", "2i", 0.0802, 0.824, 0.7752], ["S", "2i", 0.1905, 0.1143, 0.3611], ["S", "2i", 0.2056, 0.9919, 0.1224]], "relaxed_in": "r²SCAN+rVV10", "starting_structure": "a measured one from the Crystallography Open Database"}, "ground_state": {"method": "r²SCAN+rVV10", "program": "dft", "energy_above_hull_meV_per_atom": 157, "magnetic_order": "none"}, "notes_on_the_results": {"notes": ["By Löwdin's projections, N's p orbital along the axis of Vzz holds 1.49 electrons, and the two across it 1.19 each on average. These counts move charge from anions to cations, so they compare only between sites with like neighbours, and to about 0.03 electron. In our tests such counts followed large changes of a gradient, but not always those of about 10%.", "Where the asymmetry is near 1, Vzz's sign and axis say little.", "The remaining notes are on the crystal's structure and ground state.", "Its volume ends 7% smaller than in the measured structure from which it began. The calculation leaves out thermal and zero-point expansion.", "In our tests on crystals of molecules, so narrow a gap in r²SCAN+rVV10 was typically 25 to 40% narrower than HSE06's, which may itself be too narrow."]}, "run_times": {"this_property": ["r²SCAN+rVV10 single point with electric field gradients (66 atoms, 72 k-points): 27 s on 16 vCPUs (AMD EPYC).", "r²SCAN+rVV10 single point (66 atoms, 72 k-points): 40 s on 16 vCPUs (AMD EPYC).", "Together these used 18 vCPU-minutes."]}}